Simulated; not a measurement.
{"formula": "La4Rh2Au5", "space_group": "P2/m", "property": "relaxed structure and formation energy", "method": {"name": "r²SCAN", "program": "dft", "known_error": "On alloys and other crystals with few anions or none in our tests, it missed measured formation enthalpies by 0.05 eV per atom and volumes by 1.5% on average. Its competing phases and elements may have used any of our builds. Put on one zero, their energies agreed within 0.13 meV per atom in nine of ten, but about one magnetic run in fifty ended in another state."}, "notes": ["A learned potential took the relaxation's first steps, and DFT finished it. No distortion of lower symmetry was looked for, except any that an order of spins or orbitals brings, so the crystal may be unstable against one.", "The values with spin–orbit coupling rest on a further run, with no atom moved. All the others leave it out.", "The hull is built from a list of measured and predicted phases of these elements, in the same method. Most of those were relaxed by a learned potential and then loosely by DFT, which in a few left the potential's cell as it was.", "In our tests the cohesive energies of 22 transition metals missed by 0.4 eV per atom on average, and a compound carries its elements' errors in proportion.", "The states at the Fermi level are averaged over about 0.1 eV.", "A label such as La1 counts that element's sites, in the structure's order.", "The formation energy is relative to double hcp La, fcc Rh and fcc Au.", "Our list of phases has no other structure of this formula, so none was compared."], "values": {"formation_energy_eV_per_atom": -0.832, "energy_above_hull_meV_per_atom": 19, "cohesive_energy_eV_per_atom": 4.81, "band_gap_eV": 0.0, "states_at_fermi_level_per_eV_per_atom": 0.45, "unenhanced_sommerfeld_coefficient_mJ_per_K2_per_mol_of_atoms": 1.07, "density_g_per_cm3": 10.86, "volume_Å3_per_atom": 24.28, "magnetic_order": "none", "formation_energy_with_spin_orbit_eV_per_atom": -0.834, "band_gap_with_spin_orbit_eV": 0.0, "states_at_fermi_level_with_spin_orbit_per_eV_per_atom": 0.47, "dimensions_of_bonding": 3, "is_polar": false, "nearest_neighbours_Å": {"Rh–Rh": 2.7, "Rh–Au": 2.72, "Au–Au": 2.79, "La–Rh": 2.88}, "neighbours": {"La1": "4 Rh (2 at 2.88 and 2 at 3.40 Å), 6 Au (2 at 3.20, 2 at 3.27 and 2 at 3.29 Å) and 3 La (1 at 3.89 and 2 at 3.95 Å)", "La2": "2 Rh at 2.94 Å, 8 Au (2 at 3.18, 4 at 3.19 and 2 at 3.38 Å) and 3 La (1 at 3.89 and 2 at 3.95 Å)", "Rh": "1 Rh at 2.70 Å, 2 Au at 2.72 and 2.81 Å and 6 La (2 at 2.88, 2 at 2.94 and 2 at 3.40 Å)", "Au1": "4 Au (2 at 2.79 and 2 at 3.29 Å, the nearest two 180° apart) and 4 La at 3.18 Å", "Au2": "1 Rh at 2.81 Å, 2 Au at 2.91 and 3.29 Å and 6 La (2 at 3.19, 2 at 3.20 and 2 at 3.29 Å)", "Au3": "1 Rh at 2.72 Å, 2 Au at 2.79 and 3.04 Å and 6 La (2 at 3.19, 2 at 3.27 and 2 at 3.38 Å)"}, "lowest_mixture_of_other_formulas": [{"formula": "LaAu2", "space_group": "P6/mmm", "share_of_atoms": 0.682, "formation_energy_eV_per_atom": -0.885, "structure_is_by_analogy": true}, {"formula": "LaRh", "space_group": "P6_3/mmc", "share_of_atoms": 0.182, "formation_energy_eV_per_atom": -0.812, "structure_is_from": "Alexandria"}, {"formula": "LaRh2", "space_group": "Fd-3m", "share_of_atoms": 0.136, "formation_energy_eV_per_atom": -0.731, "structure_is_from": "the Materials Project"}], "energy_above_that_mixture_meV_per_atom": 19}, "structure": {"cell": {"a": 7.381, "b": 3.946, "c": 9.179, "beta": 92.68}, "sites": [["La", "2m", 0.2621, 0, 0.607], ["La", "2m", 0.2891, 0, 0.1531], ["Rh", "2n", 0.4553, 0.5, 0.3557], ["Au", "1b", 0, 0.5, 0], ["Au", "2n", 0.0746, 0.5, 0.3562], ["Au", "2n", 0.344, 0.5, 0.8859]], "relaxed_in": "r²SCAN", "before_relaxation": {"source": "a calculated one from the Alexandria database", "space_group": "P2/m", "cell": {"a": 7.49, "b": 3.92, "c": 9.142, "beta": 93.67}, "sites": [["La", "2m", 0.2652, 0, 0.5837], ["La", "2m", 0.2984, 0, 0.145], ["Rh", "2n", 0.4337, 0.5, 0.353], ["Au", "1b", 0, 0.5, 0], ["Au", "2n", 0.0527, 0.5, 0.3373], ["Au", "2n", 0.3305, 0.5, 0.8683]]}}, "notes_on_the_results": {"notes": ["No lower state came from starting with parallel or opposed spins."]}, "run_times": {"relaxation_and_ground_state": ["The learned potential PET-MAD, first guess at the structure, which DFT may not use (11 atoms): 14 s on 4 vCPUs (Intel Xeon).", "r²SCAN single point, 5 runs (11 atoms): from 16 s (120 k-points, light settings) to 19 s (144 k-points, light settings) on 4 vCPUs (AMD EPYC), summing to 88 s.", "r²SCAN single point, 9 runs: from 11 s (11 atoms, 120 k-points, spin-polarised, light settings) to 31 s (22 atoms, 72 k-points, spin-polarised, light settings) on 16 vCPUs (AMD EPYC), summing to 2.9 min.", "r²SCAN relaxation, 2 runs (11 atoms): 30 s (140 k-points, 11 steps) and 33 s (320 k-points, 6 steps) on 16 vCPUs (AMD EPYC).", "r²SCAN single point with band energies (11 atoms, 168 k-points, bands at 258 k-points): 20 s on 16 vCPUs (AMD EPYC).", "r²SCAN single point with density of states (11 atoms, 72 k-points, 576-point k-mesh for the density of states): 19 s on 16 vCPUs (AMD EPYC).", "r²SCAN+SOC single point with density of states (11 atoms, 72 k-points, 576-point k-mesh for the density of states): 63 s on 16 vCPUs (AMD EPYC).", "Together these used 96 vCPU-minutes."]}}